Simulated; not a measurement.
{"series": "Core levels of the products of the adsorption of SiH2Cl2 on monoclinic ZrO₂(-111)", "what_changes": "how the surface is ended", "about": "These values are gathered from the members' own records, and the series may have further members that aren't given here. A pair of members is compared in the methods that have both. The methods disagree on it if two put it in opposite orders, each by more than any stated margin, and it's otherwise too close to tell if one is within that margin. Signs are counted likewise. A percentage is null where the mean size is within the margin. Agreement between methods doesn't show that they're right.", "quantities": [{"quantity": "Si 2p3/2 binding energy from the clean face's vacuum level, in eV", "methods_and_checks": ["Plane-wave PAW DFT in VASP 6.6.1, as the difference of total energies with and without a core hole, corrected on a surface for the hole's periodic images. Each functional takes the same structure, which r²SCAN+rVV10 in our DFT code relaxed, mostly from a learned potential's proposal. Each element's binding energies are tied to one measured line, so the functionals' agreement on their size shows little, and it's their changes between members that test them. The runs have a frozen core, and on our test molecules r²SCAN's 2p shifts of Al, Si, P and S were on average 6 to 7% larger than all-electron PySCF's, by up to 0.6 eV, and some metals' were off by as large a share or more. A small shift whose initial- and final-state parts nearly cancel can be off by a larger one. A member with unlike atoms of an element gives the sort that its note names. Unless the quantity names an element, that atom can be of another element from one member to the next, as the one that binds comes first. Outside metals each face has its own zero, its vacuum level, so a change of binding energy between faces includes that of their potentials, and spectra wouldn't show it as it stands. Members can differ in their site and coverage, and their own records have the known errors."], "members": [{"member": "bare monoclinic ZrO₂(-111)", "note": "2p3/2 of Si in ClH2Si, bonded to 2 H and Cl, and to O of the surface; its sort is unchecked against measurements", "r²SCAN": 107.26, "HSE06": 107.36, "PBEsol": 107.11}, {"member": "hydroxylated monoclinic ZrO₂(-111), with 4.5 bridging OH per nm²", "note": "2p3/2 of Si in SiH2, bonded to 2 H, and to 2 O of the surface; its sort is unchecked against measurements", "r²SCAN": 106.33, "HSE06": 106.42, "PBEsol": 106.2}], "agreement": {"margin": 0.1, "all methods": {"on_each_member's_sign": {"agree": 2, "disagree": 0}, "on_each_pair's_order": {"agree": 1, "disagree": 0}}, "HSE06 against r²SCAN": {"on_each_member's_sign": {"agree": 2, "disagree": 0}, "on_each_pair's_order": {"agree": 1, "disagree": 0}, "mean_difference": 0.095, "mean_absolute_difference_as_percent_of_the_mean_size": 0.1, "mean_absolute_difference_in_changes_between_members_as_percent_of_their_mean_size": 1.1}, "PBEsol against r²SCAN": {"on_each_member's_sign": {"agree": 2, "disagree": 0}, "on_each_pair's_order": {"agree": 1, "disagree": 0}, "mean_difference": -0.14, "mean_absolute_difference_as_percent_of_the_mean_size": 0.1, "mean_absolute_difference_in_changes_between_members_as_percent_of_their_mean_size": 2.2}}}, {"quantity": "shift from free SiH2Cl2's Si bonded to 2 H and 2 Cl, in eV", "methods_and_checks": ["Plane-wave PAW DFT in VASP 6.6.1, as the difference of total energies with and without a core hole, corrected on a surface for the hole's periodic images. Each functional takes the same structure, which r²SCAN+rVV10 in our DFT code relaxed, mostly from a learned potential's proposal. Each element's binding energies are tied to one measured line, so the functionals' agreement on their size shows little, and it's their changes between members that test them. The runs have a frozen core, and on our test molecules r²SCAN's 2p shifts of Al, Si, P and S were on average 6 to 7% larger than all-electron PySCF's, by up to 0.6 eV, and some metals' were off by as large a share or more. A small shift whose initial- and final-state parts nearly cancel can be off by a larger one. A member with unlike atoms of an element gives the sort that its note names. Unless the quantity names an element, that atom can be of another element from one member to the next, as the one that binds comes first. Outside metals each face has its own zero, its vacuum level, so a change of binding energy between faces includes that of their potentials, and spectra wouldn't show it as it stands. Members can differ in their site and coverage, and their own records have the known errors."], "members": [{"member": "bare monoclinic ZrO₂(-111)", "note": "2p3/2 of Si in ClH2Si, bonded to 2 H and Cl, and to O of the surface; counted from free SiH2Cl2's Si bonded to 2 H and 2 Cl; its sort is unchecked against measurements", "r²SCAN": -1.59, "HSE06": -1.53, "PBEsol": -1.63}, {"member": "hydroxylated monoclinic ZrO₂(-111), with 4.5 bridging OH per nm²", "note": "2p3/2 of Si in SiH2, bonded to 2 H, and to 2 O of the surface; counted from free SiH2Cl2's Si bonded to 2 H and 2 Cl; its sort is unchecked against measurements", "r²SCAN": -2.51, "HSE06": -2.47, "PBEsol": -2.54}], "agreement": {"margin": 0.1, "all methods": {"on_each_member's_sign": {"agree": 2, "disagree": 0}, "on_each_pair's_order": {"agree": 1, "disagree": 0}}, "HSE06 against r²SCAN": {"on_each_member's_sign": {"agree": 2, "disagree": 0}, "on_each_pair's_order": {"agree": 1, "disagree": 0}, "mean_difference": 0.05, "mean_absolute_difference_as_percent_of_the_mean_size": 2.4, "mean_absolute_difference_in_changes_between_members_as_percent_of_their_mean_size": 2.2}, "PBEsol against r²SCAN": {"on_each_member's_sign": {"agree": 2, "disagree": 0}, "on_each_pair's_order": {"agree": 1, "disagree": 0}, "mean_difference": -0.035, "mean_absolute_difference_as_percent_of_the_mean_size": 1.7, "mean_absolute_difference_in_changes_between_members_as_percent_of_their_mean_size": 1.1}}}, {"quantity": "Cl 2p3/2 binding energy from the clean face's vacuum level, in eV", "methods_and_checks": ["Plane-wave PAW DFT in VASP 6.6.1, as the difference of total energies with and without a core hole, corrected on a surface for the hole's periodic images. Each functional takes the same structure, which r²SCAN+rVV10 in our DFT code relaxed, mostly from a learned potential's proposal. Each element's binding energies are tied to one measured line, so the functionals' agreement on their size shows little, and it's their changes between members that test them. The runs have a frozen core, and on our test molecules r²SCAN's 2p shifts of Al, Si, P and S were on average 6 to 7% larger than all-electron PySCF's, by up to 0.6 eV, and some metals' were off by as large a share or more. A small shift whose initial- and final-state parts nearly cancel can be off by a larger one. A member with unlike atoms of an element gives the sort that its note names. Unless the quantity names an element, that atom can be of another element from one member to the next, as the one that binds comes first. Outside metals each face has its own zero, its vacuum level, so a change of binding energy between faces includes that of their potentials, and spectra wouldn't show it as it stands. Members can differ in their site and coverage, and their own records have the known errors."], "members": [{"member": "bare monoclinic ZrO₂(-111)", "note": "2p3/2 of Cl, bonded to 2 Zr of the surface; its sort is unchecked against measurements", "r²SCAN": 203.3, "HSE06": 203.32, "PBEsol": 203.38}, {"member": "hydroxylated monoclinic ZrO₂(-111), with 4.5 bridging OH per nm²", "note": "2p3/2 of Cl, bonded to Zr of the surface; its sort is unchecked against measurements", "r²SCAN": 202.25, "HSE06": 202.24, "PBEsol": 202.35}], "agreement": {"margin": 0.1, "all methods": {"on_each_member's_sign": {"agree": 2, "disagree": 0}, "on_each_pair's_order": {"agree": 1, "disagree": 0}}, "HSE06 against r²SCAN": {"on_each_member's_sign": {"agree": 2, "disagree": 0}, "on_each_pair's_order": {"agree": 1, "disagree": 0}, "mean_difference": 0.005, "mean_absolute_difference_as_percent_of_the_mean_size": 0.0, "mean_absolute_difference_in_changes_between_members_as_percent_of_their_mean_size": 2.9}, "PBEsol against r²SCAN": {"on_each_member's_sign": {"agree": 2, "disagree": 0}, "on_each_pair's_order": {"agree": 1, "disagree": 0}, "mean_difference": 0.09, "mean_absolute_difference_as_percent_of_the_mean_size": 0.0, "mean_absolute_difference_in_changes_between_members_as_percent_of_their_mean_size": 1.9}}}, {"quantity": "shift from free SiH2Cl2's Cl bonded to Si, in eV", "methods_and_checks": ["Plane-wave PAW DFT in VASP 6.6.1, as the difference of total energies with and without a core hole, corrected on a surface for the hole's periodic images. Each functional takes the same structure, which r²SCAN+rVV10 in our DFT code relaxed, mostly from a learned potential's proposal. Each element's binding energies are tied to one measured line, so the functionals' agreement on their size shows little, and it's their changes between members that test them. The runs have a frozen core, and on our test molecules r²SCAN's 2p shifts of Al, Si, P and S were on average 6 to 7% larger than all-electron PySCF's, by up to 0.6 eV, and some metals' were off by as large a share or more. A small shift whose initial- and final-state parts nearly cancel can be off by a larger one. A member with unlike atoms of an element gives the sort that its note names. Unless the quantity names an element, that atom can be of another element from one member to the next, as the one that binds comes first. Outside metals each face has its own zero, its vacuum level, so a change of binding energy between faces includes that of their potentials, and spectra wouldn't show it as it stands. Members can differ in their site and coverage, and their own records have the known errors."], "members": [{"member": "bare monoclinic ZrO₂(-111)", "note": "2p3/2 of Cl, bonded to 2 Zr of the surface; counted from free SiH2Cl2's Cl bonded to Si; its sort is unchecked against measurements", "r²SCAN": -3.15, "HSE06": -3.11, "PBEsol": -3.08}, {"member": "hydroxylated monoclinic ZrO₂(-111), with 4.5 bridging OH per nm²", "note": "2p3/2 of Cl, bonded to Zr of the surface; counted from free SiH2Cl2's Cl bonded to Si; its sort is unchecked against measurements", "r²SCAN": -4.21, "HSE06": -4.2, "PBEsol": -4.11}], "agreement": {"margin": 0.1, "all methods": {"on_each_member's_sign": {"agree": 2, "disagree": 0}, "on_each_pair's_order": {"agree": 1, "disagree": 0}}, "HSE06 against r²SCAN": {"on_each_member's_sign": {"agree": 2, "disagree": 0}, "on_each_pair's_order": {"agree": 1, "disagree": 0}, "mean_difference": 0.025, "mean_absolute_difference_as_percent_of_the_mean_size": 0.7, "mean_absolute_difference_in_changes_between_members_as_percent_of_their_mean_size": 2.8}, "PBEsol against r²SCAN": {"on_each_member's_sign": {"agree": 2, "disagree": 0}, "on_each_pair's_order": {"agree": 1, "disagree": 0}, "mean_difference": 0.085, "mean_absolute_difference_as_percent_of_the_mean_size": 2.3, "mean_absolute_difference_in_changes_between_members_as_percent_of_their_mean_size": 2.8}}}, {"quantity": "shift from the substrate's own line, of a surface atom that the species has changed, in eV", "methods_and_checks": ["Plane-wave PAW DFT in VASP 6.6.1, as the difference of total energies with and without a core hole, corrected on a surface for the hole's periodic images. Each functional takes the same structure, which r²SCAN+rVV10 in our DFT code relaxed, mostly from a learned potential's proposal. Each element's binding energies are tied to one measured line, so the functionals' agreement on their size shows little, and it's their changes between members that test them. The runs have a frozen core, and on our test molecules r²SCAN's 2p shifts of Al, Si, P and S were on average 6 to 7% larger than all-electron PySCF's, by up to 0.6 eV, and some metals' were off by as large a share or more. A small shift whose initial- and final-state parts nearly cancel can be off by a larger one. A member with unlike atoms of an element gives the sort that its note names. Unless the quantity names an element, that atom can be of another element from one member to the next, as the one that binds comes first. Outside metals each face has its own zero, its vacuum level, so a change of binding energy between faces includes that of their potentials, and spectra wouldn't show it as it stands. Members can differ in their site and coverage, and their own records have the known errors."], "members": [{"member": "bare monoclinic ZrO₂(-111)", "note": "3d5/2 of surface Zr bonded to 6 O, and to Cl of the species; its sort is unchecked against measurements", "r²SCAN": 0.07, "HSE06": 0.07, "PBEsol": 0.06}, {"member": "hydroxylated monoclinic ZrO₂(-111), with 4.5 bridging OH per nm²", "note": "3d5/2 of surface Zr bonded to 6 O, and to Cl of the species; the mean of 1 at -0.21 and 1 at 0.19 in r²SCAN; its sort is unchecked against measurements", "r²SCAN": -0.01, "HSE06": -0.01, "PBEsol": -0.02}], "agreement": {"margin": 0.1, "all methods": {"on_each_member's_sign": {"agree": 0, "disagree": 0, "too_close_to_tell": 2}, "on_each_pair's_order": {"agree": 0, "disagree": 0, "too_close_to_tell": 1}}, "HSE06 against r²SCAN": {"on_each_member's_sign": {"agree": 0, "disagree": 0, "too_close_to_tell": 2}, "on_each_pair's_order": {"agree": 0, "disagree": 0, "too_close_to_tell": 1}, "mean_difference": 0.0, "mean_absolute_difference_as_percent_of_the_mean_size": null, "mean_absolute_difference_in_changes_between_members_as_percent_of_their_mean_size": null}, "PBEsol against r²SCAN": {"on_each_member's_sign": {"agree": 0, "disagree": 0, "too_close_to_tell": 2}, "on_each_pair's_order": {"agree": 0, "disagree": 0, "too_close_to_tell": 1}, "mean_difference": -0.01, "mean_absolute_difference_as_percent_of_the_mean_size": null, "mean_absolute_difference_in_changes_between_members_as_percent_of_their_mean_size": null}}}]}